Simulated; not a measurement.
{"formula": "H3S2", "space_group": "P1", "property": "effective masses", "method": {"name": "r²SCAN+rVV10 without spin–orbit coupling or phonons, as the bare bands' conductivity masses, averaged over each edge's carriers at 300 K", "program": "The DFT code and BoltzTraP2 26.3.1"}, "notes": ["A carrier's mass is the harmonic mean over directions.", "The distance to the next band is the least at one k-point, among the states within 0.1 eV of the edge.", "Coordinates of k are in the reciprocal axes of the conventional cell.", "The remaining notes are on the crystal's structure and ground state.", "In a crystal of molecules, the gap in r²SCAN+rVV10 was typically 35 to 45% narrower than by G₀W₀ in our tests."], "caution": "Some of these results are doubtful; see the notes after them.", "structure": {"cell": {"a": 3.981, "b": 5.351, "c": 7.271, "alpha": 78.53, "beta": 77.27, "gamma": 86.82}, "sites": [["H", "1a", 0, 0, 0], ["H", "1a", -0.3393, 0.3534, 0.6202], ["H", "1a", 0.1437, 0.6819, 0.7154], ["H", "1a", 0.5378, 0.6766, 0.2071], ["H", "1a", 0.6896, 0.8373, 0.7479], ["H", "1a", 0.7204, 0.1923, 0.3938], ["S", "1a", 0.2243, 0.749, 0.2979], ["S", "1a", 0.1733, 0.0901, 0.1141], ["S", "1a", 0.4704, 0.2062, 0.5517], ["S", "1a", 0.8441, 0.6352, 0.8444]], "relaxed_in": "r²SCAN+rVV10", "starting_structure": "a calculated one from the Alexandria database"}, "values": {"electron_mass_mₑ": 0.74, "electron_masses_by_direction_mₑ": {"at 22° from [1−11]": 0.29, "at 20° from the normal to the bc plane": 2.2, "at 9° from [011]": 5.7}, "electron_density_of_states_mass_mₑ": 1.6, "effective_density_of_conduction_states_at_300_K_per_cm3": 4.9e+19, "conduction_bottom_at": "zone-boundary point k = (0.5, 0, 0)", "distance_to_the_next_conduction_band_eV": 0.96, "hole_mass_mₑ": 3.9, "hole_masses_by_direction_mₑ": {"at 9° from [111]": 3.0, "at 23° from [1−10]": 3.6, "at 11° from [11−1]": 6.7}, "hole_density_of_states_mass_mₑ": 7.5, "effective_density_of_valence_states_at_300_K_per_cm3": 5.2e+20, "valence_top_at": "near k = (0.09, 0.46, 0.13)", "distance_to_the_next_valence_band_eV": 0.06}, "ground_state": {"method": "r²SCAN+rVV10", "program": "dft", "energy_above_hull_meV_per_atom": 27, "magnetic_order": "none"}, "notes_on_the_results": {"notes": ["HSE06 puts the valence top at zone-boundary point k = (0, 0, 0.5), so the holes' masses may differ from these.", "The remaining notes are on the crystal's structure and ground state.", "The crystal's relaxation moved far from the starting structure."], "on_the_method": {"known_error": "We have no test on crystals of molecules or on bands as narrow as its holes', whose masses depend strongly on the functional, and whose real carriers often hop as small polarons."}}, "run_times": {"this_property": ["r²SCAN+rVV10 single point with band energies, 5 runs (10 atoms, 72 k-points): from 6 s (bands at 181 k-points) to 13 s (bands at 320 k-points) on 16 vCPUs (Intel Xeon), summing to 45 s.", "r²SCAN+rVV10 single point with band energies (10 atoms, 72 k-points, bands at 1 k-point): 7 s on 4 vCPUs (Intel Xeon).", "BoltzTraP2, band interpolation and Boltzmann transport (10 atoms, 4 bands, 718 irreducible k-points): 18 s on 4 vCPUs (AMD EPYC).", "Together these used 14 vCPU-minutes."]}}